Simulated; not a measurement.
{"material": "TaOsTe4", "space_group": "Pmn2_1 (31)", "method": "Plane-wave PAW DFT in our DFT code, on a perfect, fully ordered crystal, which may really be disordered, or stable only at another pressure or temperature. The main method, r²SCAN, relaxed it at 0 K within its space group, and searched its primitive cell for a lower electronic or magnetic state. Its Fermi surface is in r²SCAN, PBEsol, LAK (the meta-GGA of Lebeda, Aschebrock and Kümmel), HSE06 and r²SCAN with spin–orbit coupling, all from that structure and any moments, with no further search. Spin–orbit coupling is left out unless it's named. The interpolated bands were cut into sheets at a row of energies, for a thermal mean at 295 K, and Chambers's formula was summed over the electrons' semiclassical orbits on them, without magnetic breakdown. Except in any section on phonons, the scattering isn't calculated. Every state is assumed to have either the same mean free path λ or the same relaxation time, whose size then cancels from the weak-field Hall coefficient. In r²SCAN with spin–orbit coupling the sheets are the program's coarser ones, since the run with the usual ones failed. The Hall tensors for assumed scattering in r²SCAN, PBEsol, LAK, HSE06 and r²SCAN with spin–orbit coupling, at 295 and 0 K, and any bands' parts of them, come instead from further runs, in which our own code summed the weak-field limit of Chambers's formula over the sheets' triangles, with no orbits. Those sheets were cut at the usual accuracy.", "definitions": "The Hall tensor R is that of E = (R B) × J, and is negative for electrons. Its mean is a third of its trace. The Hall density is 1/|eR|, from that mean, and counts the carriers only for a single round pocket. ρλ is the resistivity times an equal path, and its mean is that of the mean conductivity. The Hall mobility is the size of the mean R over the mean resistivity, so in an anisotropic metal it mixes directions. It's left out where the anisotropy is extreme, or puts it above the mobility for every choice of axes. The ballistic conductance is per area of the named plane. x lies along a, y in the plane of a and b, and z at right angles to both.", "tests": "Our tests, as shares of a Hall tensor's largest component (or of 0.5e-10 m³/C, if that is more), for assumed scattering: in the main method, finer meshes and sheets moved about 4,000 metals' tensors at 0 K by a median 0.3%, about one in 100 by over 10%, and the worst by 56%. Our own sum over the triangles stands in for the orbits where the usual sheets failed, where ρλ differs over tenfold between directions, or where the tensors at 0 and 295 K lie very far apart. In PBEsol, VASP with BoltzTraP2 repeated 131 cells of up to 8 atoms within a median 2.5% for equal paths and 5% for equal times, though a tenth were over about 20% off, and the worst 73%. The finer settings moved the mean transverse magnetoresistance at 100 T nm by a median 0.3% of itself and up to 20%, where it's over 0.001%. HSE06's k-mesh is twice as coarse as the others', and neither it nor the phonons' meshes were tested.", "lab_check": "Our Hall coefficients missed their lab check, which was fixed beforehand for equal paths. In 15 nonmagnetic compounds at room temperature, two of them silicides and none an aluminide, the main method's differed from the measured ones by a median 59%, with one sign wrong, and 5 of 14 elements' signs were wrong too. For equal times the compounds' differed by 57%, with no sign wrong. With the phonons' own scattering they differed by 39%, with no sign wrong, in the 14 that gave a value. Most of the measurements are of films or were read off figures, and three doubtful ones were left out. Other studies of three of our worst misses, which we looked for only afterwards, differ from those used by up to tenfold and lie nearer to ours, so these figures may overstate our errors up to twofold.", "series": ["Crystals in Pmn2_1 with 2+2 Ta, 2+2+2+2+2+2+2+2 Te and 2+2 X in the primitive cell: Hall coefficients"], "doubts": ["Dispersion may matter to its structure, and was left out, so any weakly bound layers or chains may lie too far apart.", "Some of these results are doubtful; see the notes after them."], "with_the_phonons'_scattering": "Its phonons weren't calculated, so its stability is unchecked too.", "Hall_coefficient_at_295_K_for_assumed_scattering_1e-10_m3_C": {"r²SCAN": {"equal_mean_free_paths": {"field along a": 43.5, "field along b": 12.7, "field along c": 5.56, "mean": 20.6}, "equal_relaxation_times": {"field along a": 31.0, "field along b": 15.2, "field along c": 10.8, "mean": 19.0}}, "PBEsol": {"equal_mean_free_paths": {"field along a": 30.1, "field along b": 10.1, "field along c": 4.96, "mean": 15.0}, "equal_relaxation_times": {"field along a": 21.8, "field along b": 15.2, "field along c": 10.3, "mean": 15.8}}, "LAK": {"equal_mean_free_paths": {"field along a": 56.5, "field along b": 17.7, "field along c": 10.0, "mean": 28.1}, "equal_relaxation_times": {"field along a": 30.5, "field along b": 14.6, "field along c": 11.3, "mean": 18.8}}, "HSE06": {"equal_mean_free_paths": {"field along a": 107.0, "field along b": 25.8, "field along c": 18.1, "mean": 50.3}, "equal_relaxation_times": {"field along a": 47.1, "field along b": 16.9, "field along c": 11.8, "mean": 25.3}}, "r²SCAN with spin–orbit coupling": {"equal_mean_free_paths": {"field along a": -10.4, "field along b": 24.6, "field along c": 5.68, "mean": 6.61}, "equal_relaxation_times": {"field along a": -11.7, "field along b": 23.1, "field along c": 3.29, "mean": 4.92}}}, "its_mean_for_equal_paths": {"sign": "All 5 methods with a value have it positive, though they share that assumption.", "range_across_methods_1e-10_m3_C": 43.7, "as_percent_of_their_mean_size": 180.0}, "from_that_mean": {"r²SCAN": {"sign": "as of holes", "Hall_density_1e22_per_cm3": 0.303, "Hall_density_per_atom": 0.0833, "Hall_mobility_for_each_nm_of_path_cm2_V_s": 3.12}, "PBEsol": {"sign": "as of holes", "Hall_density_1e22_per_cm3": 0.415, "Hall_density_per_atom": 0.114, "Hall_mobility_for_each_nm_of_path_cm2_V_s": 2.31}, "LAK": {"sign": "as of holes", "Hall_density_1e22_per_cm3": 0.222, "Hall_density_per_atom": 0.061, "Hall_mobility_for_each_nm_of_path_cm2_V_s": 4.25}, "HSE06": {"sign": "as of holes", "Hall_density_1e22_per_cm3": 0.124, "Hall_density_per_atom": 0.0341, "Hall_mobility_for_each_nm_of_path_cm2_V_s": 7.79}, "r²SCAN with spin–orbit coupling": {"sign": "as of holes", "Hall_density_1e22_per_cm3": 0.944, "Hall_density_per_atom": 0.259, "Hall_mobility_for_each_nm_of_path_cm2_V_s": 1.07}}, "by_band_in_r²SCAN_for_equal_paths": {"about": "The bands near the Fermi level, upwards in energy, but for those with next to no part. Two that a screw axis sticks together on a face of the zone count as one.", "bands": [{"percent_of_the_conductivity": 0.0, "part_of_the_mean_Hall_coefficient_1e-10_m3_C": 0.041}, {"percent_of_the_conductivity": 7.9, "part_of_the_mean_Hall_coefficient_1e-10_m3_C": 22.0}, {"percent_of_the_conductivity": 51.5, "part_of_the_mean_Hall_coefficient_1e-10_m3_C": -1.18}, {"percent_of_the_conductivity": 40.6, "part_of_the_mean_Hall_coefficient_1e-10_m3_C": -0.287}]}, "magnetoresistance": {"about": "The rise of the resistivity in a field, in % and to no finer than 0.001, for equal paths. It depends only on the field times the path. A mean is over fields and currents along x, y and z. These values have no lab check.", "transverse_mean": {"r²SCAN": {"100 T nm": 2.3, "1000 T nm": 97.0}, "PBEsol": {"100 T nm": 2.2, "1000 T nm": 95.0}, "LAK": {"100 T nm": 2.4, "1000 T nm": 100.0}, "HSE06": {"100 T nm": 2.7, "1000 T nm": 110.0}, "r²SCAN with spin–orbit coupling": {"100 T nm": 3.5, "1000 T nm": 110.0}}, "longitudinal_mean": {"r²SCAN": {"100 T nm": 0.65, "1000 T nm": 13.0}, "PBEsol": {"100 T nm": 0.59, "1000 T nm": 12.0}, "LAK": {"100 T nm": 0.72, "1000 T nm": 13.0}, "HSE06": {"100 T nm": 0.78, "1000 T nm": 13.0}, "r²SCAN with spin–orbit coupling": {"100 T nm": 0.98, "1000 T nm": 11.0}}, "in_r²SCAN_at_100_T_nm": {"field along x": {"current along x": 0.061, "current along y": 1.3, "current along z": 1.2}, "field along y": {"current along x": 0.3, "current along y": 0.64, "current along z": 2.0}, "field along z": {"current along x": 0.94, "current along y": 8.2, "current along z": 1.3}}}, "Fermi_surface": {"r²SCAN": {"rho_lambda_1e-16_ohm_m2": {"along a": 29.7, "along b": 119.0, "along c": 290.0, "mean": 65.9}, "mean_speed_1e5_m_s": 2.99, "ballistic_conductance_1e15_S_m2": {"(001)": 0.0411, "(100)": 0.19, "(010)": 0.0784, "(110)": 0.183, "(101)": 0.184, "(011)": 0.0679, "(111)": 0.178}}, "PBEsol": {"rho_lambda_1e-16_ohm_m2": {"along a": 30.5, "along b": 109.0, "along c": 241.0, "mean": 65.1}, "mean_speed_1e5_m_s": 2.84, "ballistic_conductance_1e15_S_m2": {"(001)": 0.0455, "(100)": 0.188, "(010)": 0.0817, "(110)": 0.181, "(101)": 0.182, "(011)": 0.0716, "(111)": 0.176}}, "LAK": {"rho_lambda_1e-16_ohm_m2": {"along a": 28.8, "along b": 130.0, "along c": 334.0, "mean": 66.2}, "mean_speed_1e5_m_s": 3.13, "ballistic_conductance_1e15_S_m2": {"(001)": 0.038, "(100)": 0.194, "(010)": 0.0758, "(110)": 0.187, "(101)": 0.188, "(011)": 0.0651, "(111)": 0.181}}, "HSE06": {"rho_lambda_1e-16_ohm_m2": {"along a": 26.7, "along b": 161.0, "along c": 367.0, "mean": 64.6}, "mean_speed_1e5_m_s": 3.7, "ballistic_conductance_1e15_S_m2": {"(001)": 0.0362, "(100)": 0.205, "(010)": 0.0691, "(110)": 0.197, "(101)": 0.198, "(011)": 0.0601, "(111)": 0.191}}, "r²SCAN with spin–orbit coupling": {"rho_lambda_1e-16_ohm_m2": {"along a": 26.2, "along b": 136.0, "along c": 343.0, "mean": 61.9}, "mean_speed_1e5_m_s": 2.86, "ballistic_conductance_1e15_S_m2": {"(001)": 0.0369, "(100)": 0.21, "(010)": 0.0736, "(110)": 0.202, "(101)": 0.203, "(011)": 0.0638, "(111)": 0.196}}}, "at_0_K": {"Hall_coefficient_1e-10_m3_C": {"r²SCAN": {"equal_mean_free_paths": {"field along a": 34.6, "field along b": 10.9, "field along c": 10.3, "mean": 18.6}, "equal_relaxation_times": {"field along a": 22.3, "field along b": 14.5, "field along c": 13.2, "mean": 16.6}}, "PBEsol": {"equal_mean_free_paths": {"field along a": 20.0, "field along b": 8.34, "field along c": 8.91, "mean": 12.4}, "equal_relaxation_times": {"field along a": 11.4, "field along b": 13.9, "field along c": 10.5, "mean": 11.9}}, "LAK": {"equal_mean_free_paths": {"field along a": 71.6, "field along b": 12.0, "field along c": 10.7, "mean": 31.5}, "equal_relaxation_times": {"field along a": 27.2, "field along b": 12.8, "field along c": 12.5, "mean": 17.5}}, "HSE06": {"equal_mean_free_paths": {"field along a": 143.0, "field along b": 36.7, "field along c": 34.1, "mean": 71.2}, "equal_relaxation_times": {"field along a": 52.5, "field along b": 19.2, "field along c": 15.1, "mean": 29.0}}, "r²SCAN with spin–orbit coupling": {"equal_mean_free_paths": {"field along a": 10.1, "field along b": 32.2, "field along c": -3.43, "mean": 13.0}, "equal_relaxation_times": {"field along a": -9.61, "field along b": 26.1, "field along c": 2.47, "mean": 6.3}}}, "largest_change_of_a_component_with_finer_meshes_and_sheets_in_r²SCAN": {"equal_mean_free_paths": {"1e-10_m3_C": 0.078, "percent_of_the_largest_component": 0.2}, "equal_relaxation_times": {"1e-10_m3_C": 0.23, "percent_of_the_largest_component": 1.0}}}, "copper_calculated_likewise": {"Hall_coefficient_at_295_K_1e-10_m3_C": {"with_the_phonons'_scattering": {"r²SCAN": -0.399, "PBEsol": -0.389, "RPBE": -0.477}, "equal_mean_free_paths": {"r²SCAN": -0.357, "PBEsol": -0.358, "LAK": -0.35, "HSE06": -0.375}, "equal_relaxation_times": {"r²SCAN": -0.452, "PBEsol": -0.453, "LAK": -0.444, "HSE06": -0.472}}, "transverse_magnetoresistance_at_100_T_nm_percent": {"r²SCAN": 0.027, "PBEsol": 0.027, "LAK": 0.027, "HSE06": 0.028}}, "structure_in_r²SCAN": {"conventional_cell": {"lengths_A": [3.7767, 12.4521, 14.016], "angles_deg": [90.0, 90.0, 90.0]}, "primitive_vectors_A": [[3.7767, 0.0, 0.0], [0.0, 12.4521, 0.0], [0.0, 0.0, 14.016]], "fractional_sites": [["Os", 0.0, 0.0347, 0.9996], ["Os", 0.5, 0.9653, 0.4996], ["Os", 0.0, 0.2719, 0.4869], ["Os", 0.5, 0.7281, 0.9869], ["Ta", 0.0, 0.5496, 0.003], ["Ta", 0.5, 0.4504, 0.503], ["Ta", 0.0, 0.7853, 0.4862], ["Ta", 0.5, 0.2147, 0.9862], ["Te", 0.0, 0.0743, 0.398], ["Te", 0.5, 0.9257, 0.898], ["Te", 0.0, 0.1671, 0.8486], ["Te", 0.5, 0.8329, 0.3486], ["Te", 0.0, 0.3373, 0.0965], ["Te", 0.5, 0.6627, 0.5965], ["Te", 0.0, 0.4019, 0.6405], ["Te", 0.5, 0.5981, 0.1405], ["Te", 0.0, 0.5732, 0.3948], ["Te", 0.5, 0.4268, 0.8948], ["Te", 0.0, 0.6884, 0.8561], ["Te", 0.5, 0.3116, 0.3561], ["Te", 0.0, 0.8374, 0.0874], ["Te", 0.5, 0.1626, 0.5874], ["Te", 0.0, 0.9266, 0.6303], ["Te", 0.5, 0.0734, 0.1303]]}, "notes_on_the_results": {"doubts": ["In HSE06 the program warned of a possible lower state, with a gap or unpaired spins, though true metals can get that warning too. None was searched for.", "In r²SCAN its ρλ differs 9.8-fold between directions, so a polycrystal's Hall coefficient can lie far from this mean."]}, "run_times": ["r²SCAN relaxation of the crystal, with a search for lower electronic states, in our DFT code (24 atoms): 1,935 s on 32 vCPUs (AMD EPYC 9755).", "r²SCAN Fermi sheets at 295 K, with their orbits in a magnetic field, in our DFT code (24 atoms): 411 s on 16 vCPUs (Intel Xeon).", "r²SCAN Fermi sheets at 0 K, with their orbits in a magnetic field, in our DFT code, 2 runs (24 atoms): 149 to 390 s each on 16 vCPUs (Intel Xeon).", "PBEsol Fermi sheets at 295 K, with their orbits in a magnetic field, in our DFT code (24 atoms): 436 s on 16 vCPUs (Intel Xeon).", "PBEsol Fermi sheets at 0 K, with their orbits in a magnetic field, in our DFT code (24 atoms): 268 s on 16 vCPUs (Intel Xeon).", "LAK Fermi sheets at 295 K, with their orbits in a magnetic field, in our DFT code (24 atoms): 848 s on 16 vCPUs (Intel Xeon).", "LAK Fermi sheets at 0 K, with their orbits in a magnetic field, in our DFT code (24 atoms): 485 s on 16 vCPUs (Intel Xeon).", "HSE06 Fermi sheets at 295 K, with their orbits in a magnetic field, in our DFT code (24 atoms): 1,138 s on 16 vCPUs (Intel Xeon).", "HSE06 Fermi sheets at 0 K, with their orbits in a magnetic field, in our DFT code (24 atoms): 1,263 s on 16 vCPUs (Intel Xeon).", "r²SCAN with spin–orbit coupling Fermi sheets at 295 K, with their orbits in a magnetic field, in our DFT code, in which at least one calculation stopped for want of memory, 2 runs: 348 to 927 s each on 16 vCPUs (Intel Xeon).", "r²SCAN with spin–orbit coupling Fermi sheets at 295 K, with their orbits in a magnetic field, in our DFT code (24 atoms): 520 s on 32 vCPUs (AMD EPYC 9755).", "r²SCAN with spin–orbit coupling Fermi sheets at 0 K, with their orbits in a magnetic field, in our DFT code, in which at least one calculation stopped for want of memory: 3,895 s on 16 vCPUs (Intel Xeon).", "r²SCAN with spin–orbit coupling Fermi sheets at 0 K, with their orbits in a magnetic field, in our DFT code (24 atoms): 808 s on 32 vCPUs (AMD EPYC 9755).", "r²SCAN Fermi sheets at 295 K, for the sum over their triangles, in our DFT code (24 atoms): 606 s on 16 vCPUs (Intel Xeon).", "PBEsol Fermi sheets at 295 K, for the sum over their triangles, in our DFT code (24 atoms): 390 s on 16 vCPUs (AMD EPYC).", "LAK Fermi sheets at 295 K, for the sum over their triangles, in our DFT code (24 atoms): 1,129 s on 16 vCPUs (Intel Xeon).", "HSE06 Fermi sheets at 295 K, for the sum over their triangles, in our DFT code (24 atoms): 1,402 s on 16 vCPUs (AMD EPYC).", "r²SCAN with spin–orbit coupling Fermi sheets at 295 K, for the sum over their triangles, in our DFT code, in which at least one calculation stopped for want of memory: 437 s on 16 vCPUs (Intel Xeon).", "r²SCAN with spin–orbit coupling Fermi sheets at 295 K, for the sum over their triangles, in our DFT code, in which at least one calculation stopped for want of memory (24 atoms): 494 s on 32 vCPUs (AMD EPYC).", "r²SCAN with spin–orbit coupling Fermi sheets at 295 K, for the sum over their triangles, in our DFT code (24 atoms): 1,233 s on 32 vCPUs (AMD EPYC).", "r²SCAN Fermi sheets at 0 K, for the sum over their triangles, in our DFT code (24 atoms): 437 s on 16 vCPUs (Intel Xeon)."]}